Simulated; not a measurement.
{"formula": "Y3CrS6", "space_group": "Pnnm", "property": "magnetic ground state among collinear orders", "method": {"name": "r²SCAN", "program": "dft", "known_error": "On insulators without a U in our tests, it told rightly whether a magnet has a net moment or is an antiferromagnet in 124 of 135, missed measured ordered moments by 0.4 μB on average, and gave an order to 9 of 22 that really have none. Its competing phases and elements may have used any of our builds. Put on one zero, their energies agreed within 0.13 meV per atom in nine of ten, but about one magnetic run in fifty ended in another state."}, "notes": ["The moments are spins alone, and a site's is that within a sphere whose radius is about 0.4 of its atom's shortest bond.", "A label such as Cr1 counts that element's sites, in the structure's order."], "caution": "Some of these results are doubtful; see the notes after them.", "values": {"magnetic_order": "ferromagnetic", "kind_of_order_is_decided_in_this_method": false, "net_moment_μB_per_formula_unit": 3.0, "magnetisation_T": 0.17, "site_moments_μB": {"Cr1": 2.72, "Cr2": 2.79, "S5": -0.04, "S6": -0.05}, "list_of_orders": [{"order": "parallel spins", "energy_meV_per_magnetic_atom": 0}, {"order": "spins opposed in none of the Cr1–Cr1 pairs at 3.77 Å, none of the Cr1–Cr2 pairs at 6.92 Å and half at 7.99 Å", "energy_meV_per_magnetic_atom": 0.2}, {"order": "spins opposed in none of the Cr1–Cr1 pairs at 3.77 Å, none of the Cr1–Cr2 pairs at 6.92 Å and all at 7.99 Å", "energy_meV_per_magnetic_atom": 0.4}, {"order": "spins opposed in all of the Cr1–Cr1 pairs at 3.77 Å, half of the Cr1–Cr2 pairs at 6.92 Å and none at 7.99 Å", "energy_meV_per_magnetic_atom": 25}]}, "structure": {"cell": {"a": 13.318, "b": 15.973, "c": 3.769}, "sites": [["Y", "4g", 0.2436, 0.099, 0], ["Y", "4g", 0.3178, 0.8527, 0], ["Y", "4g", 0.4514, 0.2792, 0], ["Cr", "2a", 0, 0, 0], ["Cr", "2c", 0, 0.5, 0], ["S", "4g", 0.1044, 0.2472, 0], ["S", "4g", 0.1194, 0.8917, 0], ["S", "4g", 0.1802, 0.4803, 0], ["S", "4g", 0.1879, 0.7104, 0], ["S", "4g", 0.4171, 0.5748, 0], ["S", "4g", 0.4792, 0.0975, 0]], "relaxed_in": "r²SCAN", "starting_structure": "a calculated one from the Materials Project"}, "ground_state": {"method": "r²SCAN", "program": "dft", "energy_above_hull_meV_per_atom": 6}, "notes_on_the_results": {"notes": ["By their coarse meshes of k-points, the list's energies can be several meV off.", "The magnetic order is undecided, since the lowest states are too close to rank with confidence. One of them has opposed spins and no net moment, and the values are for another.", "This is the lowest state found from 14 collinear starts. The list's distances and energies, per Cr, are from rougher runs with fewer k-points, on the structure relaxed from parallel spins. With the full k-points, and relaxed only where that promised a gain, the best other state of short period (spins opposed in none of the Cr1–Cr1 pairs at 3.77 Å, none of Cr1–Cr2 at 6.92 Å and all at 7.99 Å) lies 0.4 meV per Cr higher. An order that turns over less often, as with two layers up and two down, or unevenly, as with one spin in four, lies closer to parallel spins, at +0.2 meV per Cr with the full k-points, but isn't counted as the best other state. The gap depends on the order: in r²SCAN and on the same k-points, another state, with opposed spins and no net moment, has a gap that is 0.09 eV wider. In the rougher runs, an opposed order at +0.4 meV per Cr has a gap in r²SCAN that is 0.14 eV wider than parallel spins'. The list leaves out further states, from +1.4 up.", "Without a U, the gap in r²SCAN of a compound with moments on an open d shell can be several times too narrow."]}}